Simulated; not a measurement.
{"formula": "CuGaZrSe3", "space_group": "Cmcm", "property": "spin–orbit splittings at the band edges", "method": {"name": "r²SCAN with spin–orbit coupling", "program": "dft", "known_error": "In our tests on 11 semiconductors with no atom heavier than tellurium, r²SCAN's split-off energies were typically 5% under the measured ones (in Carrier and Wei, arXiv:cond-mat/0403409), while its gaps are usually too narrow, and its spin splittings have had only one test against measurement (Sakano et al., arXiv:1205.3005)."}, "notes": ["The bands, and so the gap, were made self-consistent with spin–orbit coupling, with no atom moved.", "The crystal has an inversion, which with time reversal keeps every level twofold, so no band's spins are split.", "Coordinates of k are in the reciprocal axes of the conventional cell.", "The remaining notes are on the crystal's structure and ground state.", "r²SCAN puts Cu's and Ag's filled d levels too high, so such a compound's gap is typically 0.6 to 1.1 eV too narrow, and can close."], "values": {"r²SCAN_gap_without_the_coupling_eV": 0.59, "r²SCAN_gap_with_the_coupling_eV": 0.58, "valence_top_at": "zone-boundary point k = (0, 1, 0)", "conduction_bottom_at": "near k = (0, 1, 0.42)", "valence_spin_splitting_meV": 0, "valence_spin_splitting_coefficient_α_eV_Å": 0, "conduction_spin_splitting_meV": 0, "conduction_spin_splitting_coefficient_α_eV_Å": 0}, "structure": {"cell": {"a": 3.827, "b": 13.729, "c": 10.093}, "sites": [["Cu", "4c", 0, 0.4672, 0.25], ["Ga", "4c", 0, 0.7546, 0.25], ["Zr", "4a", 0, 0, 0], ["Se", "4c", 0, 0.0774, 0.25], ["Se", "8f", 0, 0.3658, 0.0568]], "relaxed_in": "r²SCAN", "starting_structure": "a calculated one from the Alexandria database"}, "ground_state": {"method": "r²SCAN", "program": "dft", "energy_above_hull_meV_per_atom": 135, "magnetic_order": "none"}, "notes_on_the_results": {"notes": ["Without the coupling, neither edge is a threefold level that lies clear of the other bands, so no split-off energy is given."]}, "run_times": {"this_property": ["r²SCAN+SOC single point with band energies (12 atoms, 81 k-points, with a search for the band edges over many further k-points): 20 s on 16 vCPUs (AMD EPYC)."]}}